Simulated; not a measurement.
{"material": "amorphous Zn₆₂In₃₈ oxide", "family": "amorphous oxide semiconductors", "design": {"base": "In", "second": "Zn", "second_percent": 62, "third": null, "third_percent": 0, "fourth": null, "fourth_percent": 0}, "nominal_atomic_percent": {"In": 17.35, "O": 54.34, "Zn": 28.31}, "method": "The learned potential PET-MAD-S 1.6 cooled 6 melts of about 102 atoms (starting temperature 2900 to 3400 K) at 63 to 590 K/ps, with its pressure corrected to DFT's, to 45% of their starting temperature, and then to 300 K in a few ps. r²SCAN+rVV10 then relaxed each glass's atoms and volume at 0 K. Springs kept the hot anions from pairing. So fast a quench leaves more disorder than a real glass has, and the composition may really crystallise or unmix. VASP then calculated the cells in r²SCAN+rVV10 at one k-point, without spin. A cell counts as relaxed if no force is over 0.15 eV/Å. A learned potential proposes how the ions follow a strain or a field, and directions in which it slides are pinned. That can leave one cell's modulus a fifth too high. The moduli are Voigt's averages, an upper bound. Neighbours are counted within 1.32 times the cation's usual distance to its three nearest anions, and their means are over the cations. The mean bond length averages each kind of bond's median. The formation energy is from the elements' crystals and molecules, whose runs had their own cutoff and k-meshes, with no correction. The electrons' responses are plain r²SCAN's. ε∞ is from our DFT code, by perturbation theory on a 3×3×3 mesh, with the cells as VASP had relaxed them. The ions' part of κ is VASP's, with Born charges from a finite field at one k-point. The spectrum is VASP's, of independent electrons on a 3×3×3 mesh, with the empty bands raised by HSE06's shift. Tauc's line is fitted where α is 30,000 to 200,000 per cm, and no gap is given where it ends well below the cells' lowest transitions. The index is at 633 nm, from our DFT code's ε∞, with that spectrum's dispersion.", "check_against_measurements": {"summary": "Against measurements on dense films and bulk glasses of oxides and oxynitrides, this method's mean error, and its root-mean-square error in a change, were: density 1% low and 5% (45 cases); Young's modulus 18% low and 21% (29 cases); index 1% high and 3% (34 cases); dielectric constant κ 3% low and 37% (76 cases); Tauc gap 13% low and 23% (31 cases, and 1 with no value). Over amorphous materials of all sorts, they were 1% high and 2% for 50 bond lengths, and 1% high and 13% for 53 coordination numbers. No formation energy or thermal conductivity was compared. Those cases had ε∞ from VASP's finite field at one k-point, so the index and κ with our DFT code's ε∞ haven't been compared with measurements.", "properties": {"density": {"bar": "met", "least_change_taken_as_resolved": "12%"}, "Young's modulus": {"bar": "missed, with an error in a change of 21% (23% among films), against a bar of 11% and 64% for predicting no change", "least_change_taken_as_resolved": "26%"}, "refractive index": {"bar": "missed, with an error in a change of 4.1% among films, against a bar of 3.5% and 19% for predicting no change", "least_change_taken_as_resolved": "7%"}, "dielectric constant κ": {"bar": "missed, with an error in a change of 37% (45% among films), against a bar of 15% and 90% for predicting no change", "least_change_taken_as_resolved": "57%"}, "mean bond length": {"bar": "missed, with an error in a change of 2.7% among films, against a bar of 2% and 22% for predicting no change", "least_change_taken_as_resolved": "4%"}, "mean coordination number": {"bar": "missed, with an error in a change of 13% (15% among films), against a bar of 10% and 69% for predicting no change", "least_change_taken_as_resolved": "17%"}}}, "density_g_per_cm3": {"mean": 6.134, "standard_error": 0.051, "cells": 6}, "youngs_modulus_gpa": {"mean": 97.2, "standard_error": 3.988, "cells": 6}, "refractive_index": {"mean": 2.222, "standard_error": 0.01, "cells": 4}, "static_dielectric_constant": {"mean": 12.885, "standard_error": 0.287, "cells": 4}, "mean_coordination": {"mean": 4.624, "standard_error": 0.014, "cells": 6}, "mean_bond_length_angstrom": {"mean": 2.059, "standard_error": 0.003, "cells": 6}, "formation_energy_ev_per_atom": {"mean": -1.627, "standard_error": 0.006, "cells": 6}, "reuss_lower_bound_on_youngs_modulus_gpa": 91.77, "neighbours": {"In": {"O": {"number": 5.283, "median_distance_angstrom": 2.148}}, "O": {"In": {"number": 1.687, "median_distance_angstrom": 2.148}, "Zn": {"number": 2.199, "median_distance_angstrom": 1.99}}, "Zn": {"O": {"number": 4.22, "median_distance_angstrom": 1.99}}}, "notes_on_the_results": {"remarks": ["1 of the 6 melts showed Bragg peaks at first, and ended amorphous only when cooled again, faster.", "HSE06's highest filled and lowest empty levels at Γ, which may be a defect's, lie 1.99, 2.20, 2.10, 1.79 eV apart in the cells. It puts the six levels on each side of the gap 1.20 eV further apart, on average, than r²SCAN does.", "No Tauc gap is given, since the fitted line ends below the cells' lowest transitions.", "The cells' own indices are 2.211, 2.213, 2.211, 2.253, and those cells' mean density is 6.148 g/cm³."]}, "run_times": ["melt and quench on the learned potential PET-MAD-S 1.6, 6 runs (96 to 103 atoms): 2,367 to 6,053 s each on 16 vCPUs (AMD EPYC, Intel Xeon).", "r²SCAN response to a field in our DFT code, 4 runs (103 atoms): 31 to 37 s each on one H100."]}